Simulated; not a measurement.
{"material": "amorphous Sn₅Se₉₅", "nominal_atomic_percent": {"Se": 95.0, "Sn": 5.0}, "how_its_cells_were_made": "A learned potential (a NEP) cooled 6 melts of about 100 atoms (starting temperature 1200 K) at 0.7 K/ps, under 0.3 GPa, and another, PET-MAD, annealed them. VASP, in r²SCAN+rVV10 without spin, then relaxed each glass's atoms and volume at 0 K. The melts were cooled under a load, which was chosen to bring six trial glasses near their measured densities. So fast a quench leaves more disorder than a real glass has, and the composition may really crystallise or unmix.", "cell": "Number 2 of 6. One cell's values scatter about the glass's.", "atoms_in_the_cell": {"Se": 95, "Sn": 5}, "structure": {"method": "A learned potential's quench, last relaxed in r²SCAN+rVV10 by our DFT code.", "cubic_cell_side_angstrom": 14.68, "positions_angstrom": {"Se": [[2.74, 3.79, 10.41], [1.05, 12.19, 12.76], [2.78, 8.46, 3.84], [5.82, 11.23, 3.19], [14.31, 4.06, 0.69], [4.39, 4.63, 3.48], [10.04, 14.57, 5.35], [11.8, 9.54, 14.09], [8.27, 5.75, 7.5], [14.0, 7.45, 1.68], [9.82, 2.28, 7.71], [3.76, 2.51, 8.76], [6.61, 7.36, 2.42], [11.43, 3.27, 6.25], [7.03, 2.58, 10.04], [5.35, 0.51, 4.49], [2.93, 12.37, 5.78], [10.99, 3.19, 13.77], [6.64, 13.25, 11.79], [7.9, 9.91, 12.57], [8.87, 11.22, 1.17], [3.76, 12.39, 1.02], [2.22, 14.16, 12.13], [1.65, 4.7, 7.42], [8.85, 5.19, 0.34], [13.16, 1.7, 6.16], [7.98, 9.14, 5.2], [11.41, 9.09, 6.88], [0.43, 9.4, 7.34], [2.69, 0.7, 2.49], [5.34, 3.6, 1.64], [5.74, 3.68, 8.32], [11.26, 9.1, 11.85], [10.96, 12.61, 10.86], [4.63, 7.18, 1.27], [13.51, 5.0, 10.05], [7.07, 11.24, 14.31], [13.39, 14.13, 2.41], [9.76, 4.46, 2.35], [11.64, 6.21, 9.34], [5.99, 10.43, 5.41], [11.96, 1.28, 1.93], [8.99, 1.41, 3.9], [4.96, 5.29, 14.56], [12.99, 5.03, 3.88], [5.98, 14.15, 9.61], [10.32, 0.32, 0.61], [14.34, 3.34, 2.94], [9.68, 6.44, 3.73], [13.05, 12.08, 5.27], [6.28, 0.29, 0.95], [10.84, 11.62, 14.65], [8.17, 0.14, 12.46], [3.88, 2.85, 12.33], [10.27, 8.08, 2.18], [14.43, 6.08, 7.11], [1.81, 4.8, 0.23], [13.73, 13.15, 13.49], [12.38, 8.91, 2.75], [8.22, 13.07, 5.69], [2.31, 9.78, 1.95], [3.58, 0.02, 0.45], [11.13, 10.79, 5.2], [12.42, 10.78, 10.69], [5.11, 7.55, 12.19], [10.71, 5.62, 13.64], [7.3, 7.73, 13.12], [13.36, 0.51, 9.62], [6.49, 14.45, 6.42], [8.23, 4.25, 11.17], [14.67, 8.09, 11.62], [2.17, 2.66, 13.84], [4.02, 10.98, 11.78], [11.74, 1.77, 10.71], [0.85, 8.61, 0.4], [8.62, 14.47, 2.25], [14.52, 6.55, 4.83], [7.06, 1.66, 13.96], [3.99, 9.24, 13.37], [14.45, 1.96, 8.1], [2.13, 14.31, 9.81], [9.83, 12.8, 8.81], [13.99, 5.91, 12.15], [12.88, 2.4, 12.76], [6.15, 5.9, 4.35], [8.06, 11.27, 8.99], [3.49, 5.91, 6.58], [14.5, 11.21, 3.57], [2.05, 7.44, 10.56], [4.7, 6.98, 8.3], [4.41, 9.28, 7.95], [0.16, 14.29, 0.62], [4.02, 13.03, 9.1], [8.13, 7.49, 9.1], [0.88, 11.21, 8.79]], "Sn": [[1.58, 10.28, 5.21], [2.77, 9.8, 9.86], [9.78, 4.44, 9.12], [4.05, 13.14, 3.58], [8.96, 9.36, 7.57]]}}, "density": {"method": "The volume that VASP's r²SCAN+rVV10 gave after the learned potential's quench.", "known_error": "It was about 4% under the measured density in 32 chalcogenide glasses and films.", "g_per_cm3": 4.25}, "thermal_conductivity": {"method": "Calculated by the harmonic theory of Allen and Feldman, in r²SCAN+rVV10 without spin, by our plane-wave PAW DFT code. That relaxed the cell's atoms again at its volume, to 0.003 eV/Å, and found its force constants by perturbation theory, at 300 eV and Γ. They were interpolated to 4×4×4 wavevectors, with the long-ranged forces of the Born charges. A mode's diffusivity sums its couplings to the others by the heat flux, and we gave that sum's delta function a Gaussian's standard deviation of 0.34 meV, which is four spacings of the lower half of the modes. The modes have Bose–Einstein statistics, and the structure is frozen at every temperature. Anharmonicity, the long free paths of sound waves, any electrons' heat and a film's interfaces are left out.", "known_error": "It usually reads low, and it failed its check on changes. For about 35 chalcogenide glasses and films at room temperature, it gave a median of about 0.75 of the measured value, and 0.6 to 1.15 for eight in ten. Most bulk selenides read about 0.7, as did Ge₂Sb₂Te₅, the best-measured film, while one laboratory's films and two Te-rich glasses mostly read high. It followed the changes among bulk Ge–Ga–Se glasses, but among like tellurides it did worse than assuming none. Other temperatures are unchecked, and many such glasses soften or crystallise below 600 K.", "cautions": ["Some of these results are doubtful; see the notes after them."], "at_300_k_w_per_m_k": 0.125, "along_x_y_and_z_at_300_k_w_per_m_k": [0.145, 0.101, 0.13], "by_temperature_w_per_m_k": {"100 K": 0.117, "150 K": 0.122, "200 K": 0.124, "250 K": 0.125, "300 K": 0.125, "400 K": 0.126, "500 K": 0.126, "600 K": 0.126}, "notes_on_the_results": {"cautions": ["In this cell, some interpolated modes away from Γ are imaginary, and are left out."]}}, "dielectric_response": {"method": "Perturbation theory in r²SCAN+rVV10 by our DFT code, on one shifted k-point, with the ions' part from the harmonic modes at Γ. One soft mode can dominate that part in a cell.", "known_error": "These weren't checked against measurements, and defect levels in a quenched cell's gap can inflate them. In 99 chalcogenide cells the electronic constant was a median 6% above that of a method in VASP, and the static one 9%.", "electronic_dielectric_constant": 7.32, "static_dielectric_constant": 10.7, "mean_born_charges_e": {"Se": -0.15, "Sn": 2.9}}, "run_times": ["r²SCAN+rVV10 relaxation, perturbation theory with a field and Allen–Feldman sums in our DFT code (100 atoms): 1,284 s on 16 vCPUs (AMD EPYC)."]}